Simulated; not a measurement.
{"formula": "Cu3MnSe4", "space_group": "P-43m", "property": "optical response and colour of a metal", "method": {"name": "r²SCAN", "program": "dft", "known_error": "In our tests on 21 metals, its reflectance near 633 nm missed the measured one by 4 percentage points in the median, but by 19 to 28 in copper, TiN and AuAl₂, and in an earlier test by 38 in VN."}, "notes": ["The spectrum is that of independent particles, without local fields or spin–orbit coupling. The free electrons' damping isn't calculated, but taken as 0.1 eV. The transitions between bands are smeared by 0.1 eV, and their lifetimes, which would smooth peaks and dips, are left out.", "A reflectance is a flat surface's at normal incidence, and the colour is that of its mirror reflection in daylight. They and ε are means over polarisations. The film is free-standing and has that mean ε, and the sunlight is AM1.5G. The sphere is far smaller than the wavelength, and a value for a range is a mean over photon energy. The dip is the lowest clear local minimum from 390 to 750 nm, and its place is only rough.", "r²SCAN puts the filled d bands of Cu too high, so any transitions from them begin too low, in a true metal by some tenths of an eV. These are the figures of the magnetic order that is given, and can change much with that order. The plasma energy and colour can be far off if the moments are false.", "The lowest plasmon is taken as the first energy at which ε₁ rises through zero with an ε₂ under 2, or under 5 if that zero is sharp. The strongest peak of energy loss can lie far higher. Over 8 eV ε₁ often grazes zero, so the plasmon can be many eV wide, and another zero could have counted. Its energy hasn't been tested against measurement.", "The remaining notes are on the crystal's structure and ground state.", "Without a U, r²SCAN can turn an insulating sulfide or selenide with moments into a metal, as r²SCAN did GaV₄S₈ in our tests, though most such metals had no gap in HSE06 either.", "r²SCAN can give a metal moments that are too large, or that the real one lacks, and can choose the wrong order."], "caution": "The crystal's structure or ground state is in some doubt; see the notes after the results.", "values": {"unscreened_plasma_energy_of_free_electrons_eV": 1.75, "lowest_plasmon_eV": 16.8, "interband_onset_eV": null, "reflectance_percent": {"450 nm": 23, "550 nm": 25, "633 nm": 19, "650 nm": 18}, "permittivity_at_633_nm": {"ε1": 5.4, "ε2": 2.8}, "dip_in_reflectance": {"wavelength_nm": 680, "reflectance_percent": 16}, "interband_ε2": {"0.5 eV": 15, "0.75 eV": 15, "1 eV": 9.8, "1.25 eV": 6.4, "1.5 eV": 2.9, "2 eV": 2.9, "3 eV": 3.5, "5 eV": 3.6}, "colour_CIELAB": {"L*": 57, "a*": -13, "b*": 0, "C*": 13}, "sunlight_absorbed_by_an_opaque_piece_percent": 71, "daylight_through_a_10_nm_film_percent": 61, "absorption_of_a_small_sphere_in_water_um2_per_um3": {"400 to 700 nm": 14, "700 to 1350 nm": 12}, "mean_interband_ε2_from_800_to_2500_nm": 10}, "structure": {"cell": {"a": 5.583}, "sites": [["Cu", "3c", 0, 0.5, 0.5], ["Mn", "1b", 0.5, 0.5, 0.5], ["Se", "4e", 0.2554, 0.2554, 0.2554]], "relaxed_in": "r²SCAN", "starting_structure": "a calculated one, made by putting other elements into a structure from the Materials Project or the Crystallography Open Database and relaxing it with the learned potential PET-OMat"}, "ground_state": {"method": "r²SCAN", "program": "dft", "energy_above_hull_meV_per_atom": 32, "magnetic_order": "ferromagnetic", "kind_of_order_is_decided_in_this_method": false}, "notes_on_the_results": {"notes": ["The mean ε₁ first rises through zero at 0.52 eV, but with an ε₂ of 17 that is too damped to count as a plasmon. The lowest zero that is sharp, or has little loss, is the plasmon at 16.80 eV.", "Up to 8 eV, the mean ε₂ of the transitions between bands has local peaks of 8.5 at 2.5 eV, 6.1 at 3.6 eV, 7.4 at 5.7 eV and 5.8 at 7.3 eV. It is already over 1 at 0.3 eV, the lowest energy that is looked at, so no onset is given. A clear window, in which it stays under 1 just above the plasmon, is looked for only where the plasmon lies under 5 eV.", "Between 0.5 and 5 eV, a small sphere of it in water absorbs with its most prominent peak at 2.71 eV, where its cross-section for each volume is 26 μm² per μm³ and ε is 2.0 + 5.4i. The sphere's plasmon needs ε₁ near −3.5 and a small ε₂.", "The remaining notes are on the crystal's structure and ground state.", "The magnetic order is undecided, since the lowest states are too close to rank with confidence."]}, "run_times": {"this_property": ["r²SCAN single point with independent-particle optics (8 atoms, 500 k-points, 55 empty bands, spin-polarised): 54 min on 16 vCPUs (AMD EPYC)."]}}